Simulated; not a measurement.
{"material": "P6₃/mcm Ti₅Si₃(0001) on P3₁21 IrGe₄(10-10)", "family": "joints between two conductors", "design": {"substrate": "IrGe4", "film": "Ti5Si3", "fit": 1}, "method": "One abrupt interface between two stoichiometric slabs in vacuum, at 0 K, with the film strained to the substrate. Indices are on the axes of each space group's standard setting. Each crystal was relaxed beforehand in r²SCAN+rVV10 in VASP. The learned potential PET-MAD ranked its faces and endings, and with D3 chose the arrangement, and but for magnetic metals and some other magnets set the film's thinning and inner displacements and each slab's far face, which DFT holds as they are. r²SCAN+rVV10 in our DFT code (PAW, 480 eV, dipole correction) relaxed up to 6 Å on each side of the interface, and the same atoms of each slab alone, for up to three pairs of endings. The values are those of the pair with the highest work of separation less the cost of its two cuts, which is the potential's less what the bare slabs gain in DFT.", "check_against_measurements": {"summary": "The works were compared with published values for 30 pairs. The 6 pairs of solid elements, whose values rest on estimated surface energies, were 0.27 J/m² off (root mean square), but the 24 of a metal on a carbide, nitride or boride, mostly measured as liquid drops and then raised by 28% (the median by which the solid metals' calculated surface energies exceed their liquids' measured surface tensions), were 1.3 J/m² too high on average, and their differences hardly beat predicting none (1.15 against 1.26 J/m²). The work functions of 41 faces, nearly all of elements, were 0.31 eV off, and 0.11 eV too low on average. Works between other compounds, and the distance, are unchecked. About a fifth of the library was added after this comparison: most of its magnets, ordered alloys and semimetals, every crystal of over 24 atoms, and those with Pr, Nd or a noble gas.", "properties": {"work of separation": {"bar": "missed, with an error in a change of 1.18 J/m², against a bar of 0.45 and 1.44 for predicting no change", "least_change_taken_as_resolved": "1.45 J/m²"}, "contact potential": {"bar": "missed, with an error in a change of 0.41 eV, against a bar of 0.30 and 0.82 for predicting no change", "least_change_taken_as_resolved": "0.45 eV"}}}, "warnings": ["Nothing tests how far the two crystals would react in time, or whether this interface could be grown. Other faces, endings or oxygen contents can give very different values."], "caution": "Some of these results are doubtful; see the notes after them.", "substrate": {"formula": "IrGe4", "space_group": "P3_121", "lattice_lengths_A": [6.206, 6.206, 7.779], "face": "(10-10)", "cells_in_the_ending": 1, "outer_planes_before_relaxing": "IrGe, Ge at 0.7 Å, Ge₂ at 1.3 Å, Ge at 1.9 Å (the cut goes through a plane of IrGe₂, and leaves it partly filled, with IrGe)", "on_the_relaxed_bare_face": "each element's outermost atom lies at a depth of 0.0 Å for Ge and 0.3 Å for Ir", "bare_work_function_eV": 4.62}, "film": {"formula": "Ti5Si3", "space_group": "P6_3/mcm", "lattice_lengths_A": [7.44, 7.44, 5.104], "face": "(0001)", "cells_in_the_ending": 1, "outer_planes_before_relaxing": "Ti₂, Ti₃Si₃ at 1.3 Å, Ti₂ at 2.6 Å", "on_the_relaxed_bare_face": "each element's outermost atom lies at a depth of 0.0 Å for Ti and 1.1 Å for Si", "note": "The lattice lengths are the unstrained crystal's, and the bare levels the strained film's.", "bare_work_function_eV": 2.92}, "fit": "2 cells of Ti₅Si₃(0001) on 2 of IrGe₄(10-10), with [11-20] along [0001], in 96.6 Å² and 170 atoms; the film is strained by +4.6% and −3.7% in the plane and −0.1% along its normal", "values": {"work_of_separation_J_per_m2": 3.45, "shortest_distance_across_A": 2.4, "contact_potential_eV": -1.7}, "standard_errors": {"work_of_separation_J_per_m2": 0.05, "contact_potential_eV": 0.05, "shortest_distance_across_A": 0.01}, "definitions": {"work_of_separation_J_per_m2": "The energy to part the interface into two relaxed slabs, with the film still strained.", "shortest_distance_across_A": "The shortest distance between an atom of the substrate and one of the film.", "contact_potential_eV": "The film's work function less the substrate's, on the bare faces that join.", "standard_errors": "Rough allowances for tied endings, a field in a slab, charge in r²SCAN's bands or a semimetal's gap on the k-mesh. They aren't statistical, and leave out the method's own error."}, "search": ["the learned potential PET-MAD, with D3's dispersion, relaxed 120 placings of 9 pairs of endings, and has a work of separation of 3.60 J/m² for this one", "IrGe₄ ends, before relaxing and in one cell of its face, in IrGe, Ge at 0.7 Å, Ge₂ at 1.3 Å, Ge at 1.9 Å (the cut goes through a plane of IrGe₂, and leaves it partly filled, with IrGe)", "Ti₅Si₃ ends, before relaxing and in one cell of its face, in Ti₂, Ti₃Si₃ at 1.3 Å, Ti₂ at 2.6 Å"], "other_endings": ["in the same DFT with IrGe₄ ending in Ge, Ge at 0.7 Å, IrGe at 1.2 Å, Ge at 1.6 Å (the cut goes through a plane of Ge₂, and leaves it partly filled, with Ge), which ranks 0.14 J/m² behind: contact potential −1.61 eV and work of separation 3.36 J/m², with a bare work function of 4.52 eV for IrGe₄ and Si–Ge nearest across (its joined cell's furthest atom, of Ge, moved 2.72 Å; less sure, for a rearranged joined cell)", "in the same DFT with Ti₅Si₃ ending in Ti, Ti₃Si₃ at 1.3 Å, Ti₂ at 2.6 Å (the cut goes through a plane of Ti₂, and leaves it partly filled, with Ti), which ranks 0.43 J/m² behind: contact potential −1.33 eV and work of separation 3.05 J/m², with a bare work function of 3.29 eV for Ti₅Si₃ and Si–Ir nearest across (its joined cell's furthest atom, of Ge, moved 1.35 Å; less sure, for a rearranged joined cell)", "another pair of endings ties with the first, in this ranking or in the potential's alone, so its values could have come first"], "bonding": "shortest distance across 2.40 Å (Si–Ir, the film's atom first); contacts within 1.17 times their covalent radii and 0.7 Å of both atoms' shortest: Si–Ir 2.1 per nm² at 2.40–2.66 Å, Ti–Ge 25.9 per nm² at 2.47–3.19 Å, Si–Ge 2.1 per nm² at 2.51–2.61 Å, Ti–Ir 7.2 per nm² at 2.63–3.16 Å", "structure": {"cell_A": [[0.0, 7.779, 0.0], [-12.412, 0.0, 0.0], [0.0, 0.0, 40.96]], "symbols": "Ge Ge Ir Ge Ge Ge Ge Ge Ir Ge Ge Ge Ge Ir Ge Ge Ge Ir Ge Ge Ge Ge Ge Ir Ge Ge Ge Ge Ir Ge Ge Ge Ir Ge Ge Ge Ge Ge Ir Ge Ge Ge Ge Ir Ge Ge Ge Ir Ge Ge Ge Ge Ge Ir Ge Ge Ge Ge Ir Ge Ge Ge Ir Ge Ge Ge Ge Ge Ir Ge Ge Ge Ge Ir Ge Ge Ge Ir Ge Ge Ge Ge Ge Ir Ge Ge Ge Ge Ir Ge Ti Ti Ti Si Si Si Ti Ti Ti Ti Ti Si Si Si Ti Ti Ti Ti Ti Si Si Si Ti Ti Ti Ti Ti Si Si Si Ti Ti Ti Ti Ti Si Si Si Ti Ti Ti Ti Ti Si Si Si Ti Ti Ti Ti Ti Si Si Si Ti Ti Ti Ti Ti Si Si Si Ti Ti Ti Ti Ti Si Si Si Ti Ti Ti Ti Ti Si Si Si Ti Ti", "substrate_atoms": 90, "positions_from_the_learned_potential_A": [[-6.82, 4.23, 6.67], [-3.25, 4.33, 6.83], [-5.08, 2.76, 7.62], [-2.9, 6.83, 7.16], [-0.49, 6.53, 7.53], [-2.99, 1.45, 7.79], [-5.4, 0.59, 8.72], [-1.1, 2.84, 8.85], [-2.07, 5.19, 9.17], [-4.24, 4.0, 9.53], [-3.03, 7.38, 9.93], [-6.05, 5.61, 10.21], [-1.27, 1.23, 10.78], [-5.24, 0.02, 11.17], [-4.05, 2.25, 11.43], [-2.27, 4.82, 11.65], [-5.97, 3.89, 12.43], [-1.97, 2.59, 12.84], [-0.47, 6.48, 12.84], [-3.82, 6.48, 12.84], [-5.97, 1.3, 13.24], [-2.31, 0.39, 14.02], [-4.03, 2.98, 14.25], [-5.22, 5.19, 14.54], [-1.19, 3.89, 14.9], [-6.07, 7.39, 15.42], [-2.97, 5.57, 15.63], [-4.3, 1.3, 16.15], [-2.12, 0.0, 16.51], [-0.85, 2.18, 16.78], [-5.42, 4.8, 17.01], [-2.82, 3.93, 17.68], [-5.03, 2.6, 18.16], [-3.66, 6.5, 18.09], [-0.68, 6.52, 18.23], [-2.79, 1.38, 18.55], [-5.4, 0.36, 19.27], [-0.93, 2.96, 19.58], [-2.17, 5.23, 19.75], [-4.28, 3.99, 20.16], [-2.9, 7.56, 20.44], [-5.95, 5.53, 20.92], [-1.12, 1.26, 21.94], [-5.01, 0.12, 21.73], [-4.46, 2.57, 22.17], [-0.62, 4.23, 6.67], [-9.46, 4.33, 6.83], [-11.28, 2.76, 7.62], [-9.11, 6.83, 7.16], [-6.7, 6.53, 7.53], [-9.2, 1.45, 7.79], [-11.6, 0.59, 8.72], [-7.31, 2.84, 8.85], [-8.28, 5.19, 9.17], [-10.45, 4.0, 9.53], [-9.24, 7.38, 9.93], [-12.26, 5.61, 10.21], [-7.48, 1.23, 10.78], [-11.45, 0.02, 11.17], [-10.26, 2.25, 11.43], [-8.48, 4.82, 11.65], [-12.18, 3.89, 12.43], [-8.17, 2.59, 12.84], [-6.67, 6.48, 12.84], [-10.03, 6.48, 12.84], [-12.18, 1.3, 13.24], [-8.51, 0.39, 14.02], [-10.24, 2.98, 14.25], [-11.43, 5.19, 14.54], [-7.4, 3.89, 14.9], [-12.28, 7.39, 15.42], [-9.18, 5.57, 15.63], [-10.5, 1.3, 16.15], [-8.33, 0.0, 16.51], [-7.17, 2.21, 16.8], [-11.53, 4.83, 17.09], [-9.1, 3.88, 17.82], [-11.27, 2.57, 18.3], [-9.74, 6.53, 18.43], [-6.97, 6.44, 18.23], [-9.08, 1.27, 18.71], [-11.61, 0.3, 19.59], [-7.11, 2.93, 19.57], [-8.3, 5.07, 19.91], [-10.55, 3.68, 20.49], [-9.6, 6.06, 21.69], [-0.11, 5.22, 21.29], [-7.01, 1.55, 21.67], [-11.66, 7.41, 22.09], [-9.46, 0.85, 21.94], [-12.34, 5.75, 34.02], [-10.87, 0.84, 34.09], [-3.2, 1.86, 34.02], [-2.21, 4.28, 34.07], [-10.88, 3.71, 34.29], [-0.92, 0.39, 34.08], [-0.48, 2.74, 33.1], [-2.65, 6.63, 33.1], [-3.19, 3.61, 31.62], [-10.87, 4.56, 31.67], [-12.36, 7.5, 31.62], [-0.94, 5.05, 31.7], [-4.67, 5.74, 31.66], [-2.19, 1.16, 31.7], [-2.57, 6.63, 30.41], [-0.56, 2.74, 30.41], [-12.37, 5.74, 29.13], [-10.88, 0.91, 29.13], [-3.16, 1.83, 29.13], [-2.22, 4.31, 29.13], [-10.88, 3.62, 29.13], [-0.91, 0.42, 29.13], [-0.57, 2.73, 27.85], [-2.57, 6.61, 27.86], [-3.22, 3.59, 26.6], [-10.89, 4.55, 26.56], [-12.32, 7.47, 26.62], [-0.94, 5.01, 26.57], [-4.67, 5.73, 26.56], [-2.18, 1.16, 26.55], [-2.58, 6.62, 25.3], [-0.51, 2.7, 25.12], [-0.04, 5.61, 24.07], [-10.82, 1.05, 24.17], [-3.04, 1.65, 24.05], [-2.27, 4.32, 24.25], [-10.83, 3.66, 23.93], [-0.8, 0.26, 24.19], [-2.1, 3.64, 21.88], [-2.39, 6.52, 22.64], [-6.13, 1.86, 34.02], [-4.67, 4.73, 34.09], [-9.41, 5.75, 34.02], [-8.42, 0.39, 34.07], [-4.67, 7.6, 34.29], [-7.12, 4.28, 34.08], [-6.68, 6.63, 33.1], [-8.86, 2.74, 33.1], [-9.39, 7.5, 31.62], [-4.67, 0.67, 31.67], [-6.15, 3.61, 31.62], [-7.15, 1.16, 31.7], [-10.87, 1.85, 31.66], [-8.39, 5.05, 31.7], [-8.78, 2.74, 30.41], [-6.77, 6.63, 30.41], [-6.16, 1.85, 29.13], [-4.67, 4.8, 29.13], [-9.37, 5.72, 29.13], [-8.42, 0.42, 29.13], [-4.67, 7.51, 29.13], [-7.11, 4.3, 29.13], [-6.75, 6.64, 27.87], [-8.78, 2.75, 27.88], [-9.38, 7.57, 26.69], [-4.65, 0.66, 26.55], [-6.21, 3.68, 26.59], [-7.12, 1.21, 26.59], [-10.89, 1.88, 26.63], [-8.44, 5.09, 26.63], [-8.8, 2.84, 25.29], [-6.78, 6.65, 25.34], [-6.14, 1.87, 24.15], [-4.71, 4.72, 23.92], [-9.51, 5.88, 24.28], [-8.4, 0.52, 24.32], [-4.69, 7.35, 24.04], [-7.18, 4.41, 24.16], [-7.2, 6.68, 22.71], [-8.7, 3.45, 22.36]], "relaxed_positions_A": [[-6.82, 4.23, 6.67], [-3.25, 4.33, 6.83], [-5.08, 2.76, 7.62], [-2.9, 6.83, 7.16], [-0.49, 6.53, 7.53], [-2.99, 1.45, 7.79], [-5.4, 0.59, 8.72], [-1.1, 2.84, 8.85], [-2.07, 5.19, 9.17], [-4.24, 4.0, 9.53], [-3.03, 7.38, 9.93], [-6.05, 5.61, 10.21], [-1.27, 1.23, 10.78], [-5.24, 0.02, 11.17], [-4.05, 2.25, 11.43], [-2.27, 4.82, 11.65], [-5.97, 3.89, 12.43], [-1.97, 2.59, 12.84], [-0.47, 6.48, 12.84], [-3.82, 6.48, 12.84], [-5.97, 1.3, 13.24], [-2.31, 0.39, 14.02], [-4.03, 2.98, 14.25], [-5.22, 5.19, 14.54], [-1.19, 3.89, 14.9], [-6.07, 7.39, 15.42], [-2.97, 5.57, 15.63], [-4.3, 1.3, 16.15], [-2.12, 0.0, 16.51], [-0.86, 2.18, 16.76], [-5.45, 4.78, 17.01], [-2.83, 3.91, 17.68], [-5.04, 2.57, 18.18], [-3.63, 6.46, 18.09], [-0.7, 6.51, 18.23], [-2.8, 1.35, 18.57], [-5.42, 0.33, 19.28], [-0.97, 2.92, 19.55], [-2.15, 5.19, 19.79], [-4.29, 3.94, 20.18], [-2.92, 7.5, 20.44], [-5.97, 5.48, 20.94], [-1.15, 1.21, 21.87], [-5.02, -0.01, 21.74], [-4.41, 2.46, 22.17], [-0.62, 4.23, 6.67], [-9.46, 4.33, 6.83], [-11.28, 2.76, 7.62], [-9.11, 6.83, 7.16], [-6.7, 6.53, 7.53], [-9.2, 1.45, 7.79], [-11.6, 0.59, 8.72], [-7.31, 2.84, 8.85], [-8.28, 5.19, 9.17], [-10.45, 4.0, 9.53], [-9.24, 7.38, 9.93], [-12.26, 5.61, 10.21], [-7.48, 1.23, 10.78], [-11.45, 0.02, 11.17], [-10.26, 2.25, 11.43], [-8.48, 4.82, 11.65], [-12.18, 3.89, 12.43], [-8.17, 2.59, 12.84], [-6.67, 6.48, 12.84], [-10.03, 6.48, 12.84], [-12.18, 1.3, 13.24], [-8.51, 0.39, 14.02], [-10.24, 2.98, 14.25], [-11.43, 5.19, 14.54], [-7.4, 3.89, 14.9], [-12.28, 7.39, 15.42], [-9.18, 5.57, 15.63], [-10.5, 1.3, 16.15], [-8.33, 0.0, 16.51], [-7.14, 2.21, 16.76], [-11.56, 4.82, 17.08], [-9.13, 3.9, 17.85], [-11.28, 2.54, 18.32], [-9.71, 6.54, 18.45], [-6.98, 6.43, 18.24], [-9.06, 1.3, 18.64], [-11.59, 0.26, 19.58], [-7.14, 2.86, 19.59], [-8.29, 5.05, 19.95], [-10.57, 3.67, 20.51], [-9.57, 6.08, 21.72], [-0.11, 5.25, 21.32], [-6.98, 1.51, 21.7], [-11.65, 7.41, 22.13], [-9.45, 0.88, 22.02], [-12.32, 5.8, 34.08], [-10.86, 0.88, 34.15], [-3.18, 1.9, 34.08], [-2.2, 4.33, 34.13], [-10.86, 3.75, 34.35], [-0.9, 0.44, 34.13], [-0.46, 2.78, 33.16], [-2.63, 6.67, 33.16], [-3.17, 3.65, 31.68], [-10.86, 4.6, 31.72], [-12.34, 7.54, 31.68], [-0.92, 5.1, 31.75], [-4.65, 5.78, 31.72], [-2.17, 1.21, 31.75], [-2.55, 6.67, 30.47], [-0.54, 2.79, 30.47], [-12.35, 5.78, 29.19], [-10.86, 0.95, 29.19], [-3.14, 1.87, 29.19], [-2.2, 4.35, 29.19], [-10.86, 3.67, 29.19], [-0.89, 0.46, 29.19], [-0.56, 2.79, 27.9], [-2.55, 6.66, 27.91], [-3.18, 3.66, 26.66], [-10.87, 4.59, 26.61], [-12.31, 7.53, 26.66], [-0.92, 5.07, 26.6], [-4.65, 5.79, 26.59], [-2.16, 1.22, 26.62], [-2.55, 6.68, 25.34], [-0.48, 2.76, 25.18], [-0.01, 5.67, 24.14], [-10.8, 1.1, 24.24], [-2.99, 1.76, 24.13], [-2.26, 4.37, 24.29], [-10.83, 3.72, 23.87], [-0.77, 0.33, 24.18], [-2.07, 3.62, 21.94], [-2.33, 6.54, 22.64], [-6.12, 1.91, 34.08], [-4.65, 4.77, 34.15], [-9.39, 5.79, 34.08], [-8.4, 0.44, 34.13], [-4.65, 7.64, 34.35], [-7.1, 4.33, 34.13], [-6.67, 6.67, 33.16], [-8.84, 2.78, 33.16], [-9.37, 7.54, 31.68], [-4.65, 0.71, 31.72], [-6.13, 3.65, 31.68], [-7.13, 1.21, 31.75], [-10.86, 1.89, 31.72], [-8.38, 5.1, 31.75], [-8.76, 2.78, 30.47], [-6.75, 6.68, 30.47], [-6.14, 1.89, 29.19], [-4.65, 4.84, 29.19], [-9.35, 5.76, 29.19], [-8.41, 0.46, 29.19], [-4.65, 7.56, 29.19], [-7.1, 4.35, 29.19], [-6.74, 6.69, 27.92], [-8.76, 2.8, 27.92], [-9.37, 7.6, 26.74], [-4.64, 0.73, 26.6], [-6.19, 3.71, 26.63], [-7.12, 1.26, 26.62], [-10.87, 1.92, 26.7], [-8.42, 5.14, 26.66], [-8.83, 2.88, 25.3], [-6.75, 6.69, 25.38], [-6.14, 1.91, 24.18], [-4.71, 4.81, 23.9], [-9.49, 5.93, 24.31], [-8.38, 0.54, 24.38], [-4.65, 7.46, 24.09], [-7.16, 4.43, 24.2], [-7.2, 6.68, 22.75], [-8.64, 3.47, 22.34]], "largest_force_eV_per_A": 0.069}, "notes_on_the_results": {"warnings": ["The joined cell has rearranged, moving an atom of Ge in IrGe₄ by 1.6 Å and an atom of Ti in Ti₅Si₃ by 2.0 Å, and another search could end elsewhere."]}, "run_times": ["structure search with the learned potential PET-MAD and D3 (170 atoms): 673 s on 16 vCPUs (Intel Xeon).", "r²SCAN+rVV10 relaxation of a slab in our DFT code, 7 runs (80 to 170 atoms): 94 to 1,183 s each on 16 vCPUs (Intel Xeon).", "r²SCAN+rVV10 single point of a slab in our DFT code, 3 runs (170 atoms): 245 to 438 s each on 60 vCPUs (Intel Xeon).", "r²SCAN+rVV10 single point of a slab in our DFT code, 4 runs (80 to 90 atoms): 95 to 194 s each on 16 vCPUs (Intel Xeon)."]}